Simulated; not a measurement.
{"formula": "Ag2Au7Ge2", "space_group": "Immm", "property": "orbital make-up of the electronic states", "method": {"name": "r²SCAN, with Löwdin's projections of the states", "program": "our DFT code", "known_error": "In our tests on 61 crystals, our DFT code and VASP agreed within 0.05 eV on a centre and 1 point on a share nine times in ten, but another choice of orbitals often changes a share by 10 to 60% of itself, and typically moves a centre by 0.1 eV, or by 0.3 for an early metal's d and 0.7 for a metal's p."}, "notes": ["Our DFT code projects the states on free atoms' orbitals, made orthogonal by Löwdin's method, and our own script averages over energy, so counts and shares are approximate.", "A shell's centre is the mean energy of the middle 80% of its filled states, over all its element's atoms, and its marks are the means around their 10% and 90% points. Its count includes its share of the bonds, so a formally empty shell has one too.", "Energies are from the Fermi level, and states are counted down to −12 eV, or −17 for Ge 4s and Ge 4p. A shell may have gaps between its marks, so its centre is a mean and needn't be a level. Weight in a distant band can pull a mark far out, and the centre too.", "Densities of states are of both spins, and are converged to about 5%, except beside narrow peaks and in dips. Those at the Fermi level are averaged over about 0.1 eV, so beside a steep edge they take in its tail.", "These states are calculated without spin–orbit coupling, which would split Au 5d."], "caution": "Some of these results are doubtful; see the notes after them.", "values": {"filled_shells": {"Ag 4d": {"electrons_per_atom": 9.9, "centre_eV": -4.61, "lower_mark_eV": -6.2, "upper_mark_eV": -3.1}, "Au 5d": {"electrons_per_atom": 9.7, "centre_eV": -4.66, "lower_mark_eV": -6.4, "upper_mark_eV": -2.9}, "Ge 4s": {"electrons_per_atom": 1.7, "centre_eV": -8.66, "lower_mark_eV": -11.1, "upper_mark_eV": -1.6}, "Ge 4p": {"electrons_per_atom": 2.9, "centre_eV": -4.38, "lower_mark_eV": -7.3, "upper_mark_eV": -0.7}}, "states_at_the_fermi_level_per_eV_per_atom": 0.28, "mean_states_per_eV_per_atom_in_ranges_from_the_fermi_level": {"−1.5 to 0 eV": 0.3, "−0.3 to 0 eV": 0.29, "0 to 0.3 eV": 0.31, "0 to 1.5 eV": 0.3}, "shares_at_the_fermi_level_percent": {"Ge 4p": 28, "Au 5d": 20, "Ge 4s": 5, "Ag 4d": 3, "the rest": 44}, "states_at_the_fermi_level_per_eV_per_atom_of_its_element": {"Ag 4d": 0.045, "Au 5d": 0.087, "Ge 4s": 0.085, "Ge 4p": 0.43}}, "structure": {"cell": {"a": 3.633, "b": 8.758, "c": 12.484}, "sites": [["Ag", "4i", 0, 0, 0.1971], ["Au", "2b", 0, 0.5, 0.5], ["Au", "4j", 0.5, 0, 0.381], ["Au", "8l", 0, 0.2534, 0.3402], ["Ge", "4g", 0, 0.247, 0]], "relaxed_in": "r²SCAN", "starting_structure": "a calculated one from the Alexandria database"}, "ground_state": {"method": "r²SCAN", "program": "our DFT code", "energy_above_hull_meV_per_atom": 95, "magnetic_order": "none"}, "notes_on_the_results": {"notes": ["Within 1.5 eV of the Fermi level the density of states, per eV and atom and averaged over about 0.1 eV, is highest (0.36) at −1.40 eV. Within 1.5 eV of the Fermi level it is lowest (0.26) at −0.60 eV.", "The rest of the states lies in shells that aren't named, such as most elements' outer s, or in no orbital, as between the atoms. At the Fermi level it is so large that the named shells are a poor description. Most metals' empty p shells aren't projected on, so their neighbours' counts and shares take in part of that weight."]}, "run_times": {"this_property": ["Our DFT code, r²SCAN single point with density of states (11 atoms, 11×11×11 k-mesh, 20×20×20 k-mesh for the density of states): 79 s on 16 vCPUs (AMD EPYC)."]}}